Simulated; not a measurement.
{"formula": "Cr5Fe", "space_group": "Cmmm", "property": "relaxed structure and formation energy", "method": {"name": "r²SCAN", "program": "dft", "known_error": "On magnetic metals in our tests, it missed measured formation enthalpies by 0.08 eV per atom and volumes by 2% on average. Its competing phases and elements may have used any of our builds. Put on one zero, their energies agreed within 0.13 meV per atom in nine of ten, but about one magnetic run in fifty ended in another state."}, "notes": ["A learned potential took the relaxation's first steps, and DFT finished it. No distortion of lower symmetry was looked for, except any that an order of spins or orbitals brings, so the crystal may be unstable against one.", "The hull is built from a list of measured and predicted phases of these elements, in the same method. Most of those were relaxed by a learned potential and then loosely by DFT, which in a few left the potential's cell as it was.", "In our tests the cohesive energies of 22 transition metals missed by 0.4 eV per atom on average, and a compound carries its elements' errors in proportion.", "The states at the Fermi level are averaged over about 0.1 eV.", "A label such as Cr1 counts that element's sites, in the structure's order.", "The formation energy is relative to antiferromagnetic bcc Cr and ferromagnetic bcc Fe.", "Our list of phases has no other structure of this formula, so none was compared.", "r²SCAN puts the magnetic metals Cr, Fe and Co too low in energy beside many of their compounds, so one that has been made can seem unstable, most of all where that element is among its competing phases. In our tests, the formation energies of CoSb, Co₂P, Zr₂Co, HfCo₂, FeGe, FeSi and Cr₃Si lay about 0.1 to 0.2 eV per atom above measured ones, but those of Pt's alloys with Cr or Fe (CrPt₃, FePt, FePt₃ and Fe₃Pt) lay about as far below.", "A non-collinear magnetic order, of which none was calculated, may be lower.", "r²SCAN can give a metal moments that are too large, or that the real one lacks, and can choose the wrong order."], "structure": {"cell": {"a": 4.124, "b": 12.355, "c": 2.946}, "sites": [["Cr", "2a", 0, 0, 0], ["Cr", "4i", 0, 0.335, 0], ["Cr", "4j", 0, 0.1643, 0.5], ["Fe", "2c", 0.5, 0, 0.5]], "relaxed_in": "r²SCAN", "before_relaxation": {"source": "a calculated one from the Alexandria database", "space_group": "Cmmm", "cell": {"a": 4.014, "b": 12.023, "c": 2.861}, "sites": [["Cr", "2a", 0, 0, 0], ["Cr", "4i", 0, 0.3328, 0], ["Cr", "4j", 0, 0.1642, 0.5], ["Fe", "2c", 0.5, 0, 0.5]]}}, "values": {"formation_energy_eV_per_atom": 0.144, "energy_above_hull_meV_per_atom": 144, "cohesive_energy_eV_per_atom": 3.54, "band_gap_eV": 0.0, "states_at_fermi_level_per_eV_per_atom": 0.18, "unenhanced_sommerfeld_coefficient_mJ_per_K2_per_mol_of_atoms": 0.42, "density_g_per_cm3": 6.99, "volume_Å3_per_atom": 12.51, "magnetic_order": "ferrimagnetic", "kind_of_order_is_decided_in_this_method": true, "net_moment_μB_per_formula_unit": 2.04, "dimensions_of_bonding": 3, "is_polar": false, "nearest_neighbours_Å": {"Cr–Cr": 2.51, "Cr–Fe": 2.51}, "neighbours": {"Cr1": "10 Cr (4 at 2.51, 4 at 2.90 and 2 at 2.95 Å) and 4 Fe at 2.53 Å", "Cr2": "2 Fe at 2.51 Å and 12 Cr (6 at 2.53 to 2.57 and 6 at 2.90 to 2.95 Å)", "Cr3": "12 Cr (8 at 2.51 to 2.57 and 4 at 2.95 to 2.96 Å) and 2 Fe at 2.89 Å", "Fe": "12 Cr (4 at 2.51, 4 at 2.53 and 4 at 2.89 Å) and 2 Fe at 2.95 Å"}, "lowest_mixture_of_other_formulas": [{"formula": "Cr", "share_of_atoms": 0.833}, {"formula": "Fe", "share_of_atoms": 0.167}], "energy_above_that_mixture_meV_per_atom": 144}, "notes_on_the_results": {"notes": ["It has no gap, as the valence and conduction bands overlap, by at least 0.69 eV."]}, "run_times": {"relaxation_and_ground_state": ["The learned potential PET-OMat, first guess at the structure, which DFT may not use (6 atoms): 9 s on 4 vCPUs (AMD EPYC).", "r²SCAN single point, 2 runs (6 atoms, spin-polarised): 19 s (120 k-points) and 6.9 min (486 k-points, light settings) on 4 vCPUs (AMD EPYC).", "r²SCAN relaxation, 4 runs (spin-polarised): from 14 s (6 atoms, 486 k-points, 7 steps) to 55 s (12 atoms, 252 k-points, 13 steps) on 16 vCPUs, summing to 1.8 min.", "r²SCAN single point, 37 runs: from 7 s (6 atoms, 560 k-points, light settings) to 73 s (6 atoms, 1,188 k-points, spin-polarised) on 4 vCPUs, summing to 18 min.", "r²SCAN single point, 12 runs (12 atoms, spin-polarised, light settings): from 9 s (320 k-points) to 71 s (378 k-points) on 16 vCPUs, summing to 5.2 min.", "r²SCAN single point with band energies, 4 runs (6 atoms, 1,188 k-points, spin-polarised): from 11 s to 27 s (both of those: bands at 734 k-points) on 16 vCPUs, summing to 66 s.", "r²SCAN single point with band energies (6 atoms, 1,188 k-points, bands at 7 k-points, spin-polarised): 23 s on 4 vCPUs (AMD EPYC).", "Together these used 3.8 vCPU-hours."]}}